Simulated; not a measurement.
{"formula": "TlBa4Bi3O12", "space_group": "C2/m", "property": "optical response and colour of a metal", "method": {"name": "r²SCAN", "program": "dft", "known_error": "In our tests on 21 metals, its reflectance near 633 nm missed the measured one by 4 percentage points in the median, but by 19 to 28 in copper, TiN and AuAl₂, and in an earlier test by 38 in VN."}, "notes": ["The spectrum is that of independent particles, without local fields or spin–orbit coupling. The free electrons' damping isn't calculated, but taken as 0.1 eV. The transitions between bands are smeared by 0.1 eV, and their lifetimes, which would smooth peaks and dips, are left out.", "A reflectance is a flat surface's at normal incidence, and the colour is that of its mirror reflection in daylight. They and ε are means over polarisations. The film is free-standing and has that mean ε, and the sunlight is AM1.5G. The sphere is far smaller than the wavelength, and a value for a range is a mean over photon energy. The dip is the lowest clear local minimum from 390 to 750 nm, and its place is only rough.", "The lowest plasmon is taken as the first energy at which ε₁ rises through zero with an ε₂ under 2, or under 5 if that zero is sharp. The strongest peak of energy loss can lie far higher."], "caution": "The crystal's structure or ground state is in some doubt; see the notes after the results.", "structure": {"cell": {"a": 10.605, "b": 6.104, "c": 10.578, "beta": 108.87}, "sites": [["Tl", "2a", 0, 0, 0], ["Ba", "4i", 0.1256, 0, 0.3716], ["Ba", "4i", 0.3709, 0, 0.1186], ["Bi", "2d", 0, 0.5, 0.5], ["Bi", "4i", 0.2505, 0, 0.7512], ["O", "4i", 0.0977, 0, 0.84], ["O", "4i", 0.4031, 0, 0.6605], ["O", "8j", 0.145, 0.2429, 0.6117], ["O", "8j", 0.147, 0.254, 0.1133]], "relaxed_in": "r²SCAN", "starting_structure": "a guess, made by putting other elements into another crystal's structure, and relaxing or resizing it with learned potentials"}, "values": {"unscreened_plasma_energy_of_free_electrons_eV": 1.69, "least_unscreened_plasma_energy_over_polarisations_eV": 1.59, "polarisation_of_plasmon_and_onset": "in the direction in which the crystal conducts best", "lowest_plasmon_eV": 0.59, "interband_onset_eV": 0.92, "width_of_clear_window_above_plasmon_eV": 0.33, "reflectance_percent": {"450 nm": 16, "550 nm": 13, "633 nm": 12, "650 nm": 13}, "permittivity_at_633_nm": {"ε1": 2.3, "ε2": 2.2}, "dip_in_reflectance": {"wavelength_nm": 610, "reflectance_percent": 11}, "interband_ε2": {"0.5 eV": 0.0, "0.75 eV": 0.0, "1 eV": 3.9, "1.25 eV": 13, "1.5 eV": 5.8, "2 eV": 2.0, "3 eV": 2.6, "5 eV": 3.5}, "colour_CIELAB": {"L*": 42, "a*": 1, "b*": -8, "C*": 8}, "sunlight_absorbed_by_an_opaque_piece_percent": 77, "daylight_through_a_10_nm_film_percent": 80, "width_of_hyperbolic_range_eV": 0.0, "absorption_of_a_small_sphere_in_water_um2_per_um3": {"400 to 700 nm": 10, "700 to 1350 nm": 11}, "mean_interband_ε2_from_800_to_2500_nm": 5.0}, "ground_state": {"method": "r²SCAN", "program": "dft", "energy_above_hull_meV_per_atom": 0, "magnetic_order": "none"}, "notes_on_the_results": {"notes": ["The free electrons' plasma energy is 1.69 eV (1.8 along b, 1.6 at 30° from a and 1.6 at 12° from c). The plasmon is given for light polarised in the direction in which the crystal conducts best. With the transitions between bands, the lowest plasmon lies at 0.59 eV, where that polarisation's ε₁ rises through zero and ε₂, with the free electrons' part, is 1.6.", "Up to 8 eV, the mean ε₂ of the transitions between bands has local peaks of 13 at 1.3 eV, 3.1 at 3.5 eV and 3.9 at 5.3 eV. For light polarised in the direction in which the crystal conducts best, the ε₂ of the transitions between bands first reaches 1 at 0.92 eV. It stays under 1 from the plasmon up to 0.92 eV, which is a clear window of 0.33 eV.", "At 633 nm, depending on the polarisation, the reflectance runs from 9 to 13%, a contrast of 4 points.", "Between 0.5 and 5 eV, a small sphere of it in water absorbs with its most prominent peak at 1.52 eV, where its cross-section for each volume is 21 μm² per μm³ and ε is −0.90 + 5.6i for the polarisation that absorbs most. By 5 eV that cross-section has risen further, to 25. The sphere's plasmon needs ε₁ near −3.5 and a small ε₂.", "From 1.34 eV to 1.57 eV, ε₁ is negative for one polarisation and positive for another, and that is the widest of several such stretches. But to count as hyperbolic it has to be larger in size than ε₂ in both, and no such range is 0.05 eV wide. Within that stretch it comes nearest at 1.40 eV, where ε is −2.1 + 10i nearly perpendicular to the ab plane and 2.1 + 9.6i at 8° from a.", "The remaining notes are on the crystal's structure and ground state.", "By the formula's charges, its Bi has a partly filled s shell, so in the real crystal those ions may split into two valences and open a gap. In our tests BaBiO₃, SrBiO₃ and BiO₂ were metals with one Bi site, but had gaps in lower forms with two."]}, "run_times": {"this_property": ["r²SCAN single point with independent-particle optics (20 atoms, 192 k-points, 203 bands, k·p interpolation between the k-points): 2.4 min on 16 vCPUs (Intel Xeon)."]}}